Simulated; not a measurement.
{"formula": "Sc2Pt5Si3", "space_group": "Cmc2_1", "property": "Bader charges", "method": {"name": "r²SCAN, with Bader's analysis of the density", "program": "our DFT code", "known_error": "In our tests on over 100 crystals, our DFT code's and VASP's mean charges of an element differed by 0.01 e in the median, and by about 0.3 e at most, in perchlorates, where our DFT code's match a calculation with all the electrons."}, "notes": ["Sites are numbered by element in the order of the structure's list, and are given only where an element's atoms differ by 0.05 e or more.", "A Bader charge is not an oxidation state: in a salt it's usually smaller, and in an alloy it also counts how the atoms share the space.", "Our own script averages the atoms' charges, and gives any maximum of the density on a bond between two like atoms of a non-metal or metalloid to those atoms.", "Electrons between the atoms, as in an electride, count as an atom's unless the density has a maximum there.", "The values leave out spin–orbit coupling."], "structure": {"cell": {"a": 4.157, "b": 22.824, "c": 6.66}, "sites": [["Sc", "4a", 0, 0.0201, 0], ["Sc", "4a", 0, 0.3257, 0.0202], ["Pt", "4a", 0, 0.1064, 0.3083], ["Pt", "4a", 0, 0.1918, 0.8571], ["Pt", "4a", 0, 0.2263, 0.2742], ["Pt", "4a", 0, 0.3774, 0.5288], ["Pt", "4a", 0, 0.4509, 0.1971], ["Si", "4a", 0, 0.102, 0.6744], ["Si", "4a", 0, 0.2726, 0.5883], ["Si", "4a", 0, 0.4482, 0.8054]], "relaxed_in": "r²SCAN", "starting_structure": "a calculated one from the Alexandria database"}, "values": {"mean_charges_e": {"Sc": 1.69, "Pt": -1.32, "Si": 1.08}, "charges_of_unlike_sites_e": {"Pt1": -1.45, "Pt2": -0.93, "Pt3": -1.56, "Pt4": -0.8, "Pt5": -1.87, "Si1": 0.93, "Si2": 1.38, "Si3": 0.94}, "mean_basin_volumes_Å3": {"Sc": 10.3, "Pt": 21.2, "Si": 10.4}}, "ground_state": {"method": "r²SCAN", "program": "our DFT code", "energy_above_hull_meV_per_atom": 76, "magnetic_order": "none"}, "run_times": {"this_property": ["Our DFT code, r²SCAN single point with Bader charges (20 atoms, 336 k-points): 48 s on 16 vCPUs (Intel Xeon)."]}}